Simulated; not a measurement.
{"formula": "Ca5Te4S", "space_group": "Immm", "property": "spin–orbit splittings at the band edges", "method": {"name": "r²SCAN with spin–orbit coupling", "program": "dft", "known_error": "In our tests on 11 semiconductors with no atom heavier than tellurium, r²SCAN's split-off energies were typically 5% under the measured ones (in Carrier and Wei, arXiv:cond-mat/0403409), while its gaps are usually too narrow, and its spin splittings have had only one test against measurement (Sakano et al., arXiv:1205.3005)."}, "notes": ["The bands, and so the gap, were made self-consistent with spin–orbit coupling, with no atom moved.", "The crystal has an inversion, which with time reversal keeps every level twofold, so no band's spins are split.", "Coordinates of k are in the reciprocal axes of the conventional cell.", "The remaining notes are on the crystal's structure and ground state.", "The gap in r²SCAN+rVV10 is typically 20 to 30% too narrow, by our tests.", "With spin–orbit coupling a gap in r²SCAN+rVV10 is usually too narrow, so it needn't be nearer the real one than the gap without."], "structure": {"cell": {"a": 4.369, "b": 6.245, "c": 22.054}, "sites": [["Ca", "2a", 0, 0, 0], ["Ca", "4i", 0, 0, 0.2027], ["Ca", "4i", 0, 0, 0.4117], ["Te", "4j", 0.5, 0, 0.0993], ["Te", "4j", 0.5, 0, 0.3052], ["S", "2d", 0.5, 0, 0.5]], "relaxed_in": "r²SCAN+rVV10", "starting_structure": "a calculated one from the Alexandria database"}, "values": {"r²SCAN_gap_without_the_coupling_eV": 1.83, "r²SCAN_gap_with_the_coupling_eV": 1.63, "valence_top_at": "Γ", "conduction_bottom_at": "zone-boundary point k = (0.5, 0, 0.5)", "valence_spin_splitting_meV": 0, "valence_spin_splitting_coefficient_α_eV_Å": 0, "conduction_spin_splitting_meV": 0, "conduction_spin_splitting_coefficient_α_eV_Å": 0}, "ground_state": {"method": "r²SCAN+rVV10", "program": "dft", "energy_above_hull_meV_per_atom": 41, "magnetic_order": "none"}, "notes_on_the_results": {"notes": ["Without the coupling, the valence edge at Γ has three levels within 281 meV. With it, the second pair of levels there lies 192 meV lower than the first, and the third 896 meV lower. The closest fit to one threefold level has a split-off energy of 775 meV. That doesn't count as a value, since without the coupling another level lies 661 meV lower, and the coupling here may be strong enough to mingle the two.", "Without the coupling, the conduction edge isn't a threefold level that lies clear of the other bands, so it gets no split-off energy."]}, "run_times": {"this_property": ["r²SCAN single point, 2 runs (10 atoms): 8 s (36 k-points) and 21 s (120 k-points) on 4 vCPUs (AMD EPYC).", "r²SCAN single point with band energies, 2 runs (10 atoms, 36 k-points): 10 s (bands at 13 k-points) and 18 s (bands at 62 k-points) on 4 vCPUs (AMD EPYC).", "r²SCAN+SOC single point with band energies (10 atoms, 36 k-points, with a search for the band edges over many further k-points): 15 s on 16 vCPUs (AMD EPYC).", "Together these used 7.8 vCPU-minutes."]}}